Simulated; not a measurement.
{"formula": "CuAuSe3S", "space_group": "P2_1/m", "property": "spin–orbit splittings at the band edges", "method": {"name": "r²SCAN with spin–orbit coupling", "program": "dft", "known_error": "In our tests on 11 semiconductors with no atom heavier than tellurium, r²SCAN's split-off energies were typically 5% under the measured ones (in Carrier and Wei, arXiv:cond-mat/0403409), while its gaps are usually too narrow, and its spin splittings have had only one test against measurement (Sakano et al., arXiv:1205.3005)."}, "notes": ["The bands, and so the gap, were made self-consistent with spin–orbit coupling, with no atom moved.", "The crystal has an inversion, which with time reversal keeps every level twofold, so no band's spins are split.", "Coordinates of k are in the reciprocal axes of the conventional cell.", "The remaining notes are on the crystal's structure and ground state.", "r²SCAN puts Cu's and Ag's filled d levels too high, so such a compound's gap is typically 0.6 to 1.1 eV too narrow, and can close."], "structure": {"cell": {"a": 4.494, "b": 7.297, "c": 8.041, "beta": 94.96}, "sites": [["Cu", "2e", 0.4657, 0.25, 0.3482], ["Au", "2a", 0, 0, 0], ["Se", "2e", 0.6512, 0.25, 0.0718], ["Se", "4f", 0.1083, 0.5054, 0.3091], ["S", "2e", 0.5886, 0.25, 0.6279]], "relaxed_in": "r²SCAN", "starting_structure": "a calculated one from the Open Quantum Materials Database"}, "values": {"r²SCAN_gap_without_the_coupling_eV": 0.2, "r²SCAN_gap_with_the_coupling_eV": 0.21, "valence_top_at": "zone-boundary point k = (0.5, 0, −0.5)", "conduction_bottom_at": "Γ", "valence_spin_splitting_meV": 0, "valence_spin_splitting_coefficient_α_eV_Å": 0, "conduction_spin_splitting_meV": 0, "conduction_spin_splitting_coefficient_α_eV_Å": 0}, "ground_state": {"method": "r²SCAN", "program": "dft", "energy_above_hull_meV_per_atom": 39, "magnetic_order": "none"}, "notes_on_the_results": {"notes": ["Without the coupling, neither edge is a threefold level that lies clear of the other bands, so no split-off energy is given."]}, "run_times": {"this_property": ["r²SCAN+SOC single point with band energies (12 atoms, 60 k-points, with a search for the band edges over many further k-points): 19 s on 16 vCPUs (AMD EPYC)."]}}